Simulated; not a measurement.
{"material": "amorphous Zn₇₂Sn₁₆Al₁₂ oxide", "family": "amorphous oxide semiconductors", "design": {"base": "Zn", "second": "Sn", "second_percent": 16, "third": "Al", "third_percent": 12, "fourth": null, "fourth_percent": 0}, "nominal_atomic_percent": {"Al": 5.41, "O": 54.95, "Sn": 7.21, "Zn": 32.43}, "method": "One cell of this glass, which learned potentials quenched from the melt and DFT then relaxed. One cell's values scatter about the glass's. Springs kept the hot anions from pairing. So fast a quench leaves more disorder than a real glass has, and the composition may really crystallise or unmix. VASP then calculated the cells in r²SCAN+rVV10 at one k-point, without spin. A cell counts as relaxed if no force is over 0.15 eV/Å. A learned potential proposes how the ions follow a strain or a field, and directions in which it slides are pinned. That can leave one cell's modulus a fifth too high. The moduli are Voigt's averages, an upper bound. Neighbours are counted within 1.32 times the cation's usual distance to its three nearest anions, and their means are over the cations. The mean bond length averages each kind of bond's median. The formation energy is from the elements' crystals and molecules, whose runs had their own cutoff and k-meshes, with no correction. The electrons' responses are plain r²SCAN's. ε∞ is from our DFT code, by perturbation theory on a 3×3×3 mesh, with the cells as VASP had relaxed them. The ions' part of κ is VASP's, with Born charges from a finite field at one k-point. The spectrum is VASP's, of independent electrons on a 3×3×3 mesh, with the empty bands raised by HSE06's shift. Tauc's line is fitted where α is 30,000 to 200,000 per cm, and no gap is given where it ends well below the cells' lowest transitions. The index is at 633 nm, from our DFT code's ε∞, with that spectrum's dispersion.", "check_against_measurements": {"summary": "Against measurements on dense films and bulk glasses of oxides and oxynitrides, this method's mean error, and its root-mean-square error in a change, were: density 1% low and 5% (45 cases); Young's modulus 18% low and 21% (29 cases); index 1% high and 3% (34 cases); dielectric constant κ 3% low and 37% (76 cases); Tauc gap 13% low and 23% (31 cases, and 1 with no value). Over amorphous materials of all sorts, they were 1% high and 2% for 50 bond lengths, and 1% high and 13% for 53 coordination numbers. No formation energy or thermal conductivity was compared. Those cases had ε∞ from VASP's finite field at one k-point, so the index and κ with our DFT code's ε∞ haven't been compared with measurements.", "properties": {"density": {"bar": "met", "least_change_taken_as_resolved": "12%"}, "Young's modulus": {"bar": "missed, with an error in a change of 21% (23% among films), against a bar of 11% and 64% for predicting no change", "least_change_taken_as_resolved": "26%"}, "refractive index": {"bar": "missed, with an error in a change of 4.1% among films, against a bar of 3.5% and 19% for predicting no change", "least_change_taken_as_resolved": "7%"}, "dielectric constant κ": {"bar": "missed, with an error in a change of 37% (45% among films), against a bar of 15% and 90% for predicting no change", "least_change_taken_as_resolved": "57%"}, "mean bond length": {"bar": "missed, with an error in a change of 2.7% among films, against a bar of 2% and 22% for predicting no change", "least_change_taken_as_resolved": "4%"}, "mean coordination number": {"bar": "missed, with an error in a change of 13% (15% among films), against a bar of 10% and 69% for predicting no change", "least_change_taken_as_resolved": "17%"}}}, "atoms_in_the_cell": {"Al": 6, "O": 56, "Sn": 7, "Zn": 33}, "density_g_per_cm3": 5.499, "youngs_modulus_gpa": 108.443, "mean_coordination": 4.652, "mean_bond_length_angstrom": 1.991, "formation_energy_ev_per_atom": -1.833, "static_dielectric_constant": 13.581, "refractive_index": 2.033, "bulk_modulus_gpa": 106.33, "shear_modulus_gpa": 40.767, "electronic_dielectric_constant": 3.955, "hse06_gap_between_levels_at_gamma_ev": 2.672, "failures": [], "structure_from_the_learned_potential": {"cubic_cell_side_angstrom": 10.744, "positions_angstrom": {"Al": [[2.944, 7.682, 3.627], [8.79, 2.507, 2.266], [10.267, 4.96, 3.496], [9.768, 9.041, 10.433], [10.178, 8.979, 7.368], [9.537, 6.402, 9.275]], "O": [[0.859, 9.918, 7.881], [9.552, 1.704, 7.871], [0.062, 6.211, 10.51], [6.742, 9.187, 1.476], [7.92, 1.534, 5.212], [6.558, 7.487, 3.93], [2.628, 7.044, 8.086], [0.29, 5.533, 4.92], [5.889, 1.075, 10.365], [6.989, 3.251, 7.622], [9.328, 6.461, 3.155], [5.372, 5.965, 7.353], [4.453, 0.878, 2.126], [7.127, 1.945, 2.301], [3.29, 4.173, 5.967], [0.737, 5.007, 2.159], [1.686, 0.901, 10.387], [0.32, 3.097, 10.011], [8.169, 6.327, 6.836], [9.67, 3.327, 3.572], [10.057, 1.268, 1.944], [0.593, 9.04, 0.461], [5.802, 3.896, 10.495], [3.042, 8.723, 5.107], [4.981, 6.969, 10.071], [3.078, 3.255, 0.599], [1.308, 7.952, 3.041], [5.917, 8.38, 6.581], [9.343, 9.282, 3.419], [8.84, 9.838, 6.68], [3.192, 0.623, 5.572], [3.506, 9.652, 10.556], [4.151, 8.158, 2.421], [2.885, 4.547, 9.001], [8.764, 7.931, 0.611], [4.05, 1.994, 8.513], [1.752, 0.137, 2.778], [4.757, 4.222, 2.452], [6.072, 0.315, 7.322], [6.652, 9.179, 9.414], [9.693, 8.138, 8.866], [10.284, 5.254, 8.169], [0.225, 0.587, 5.062], [9.142, 10.656, 10.374], [7.837, 6.02, 9.664], [5.684, 10.274, 4.32], [5.037, 2.373, 5.078], [6.796, 6.397, 1.513], [3.812, 9.516, 7.773], [1.628, 2.336, 7.574], [2.232, 2.942, 3.474], [0.191, 7.925, 6.212], [2.732, 6.143, 0.708], [3.376, 5.971, 3.687], [6.393, 4.888, 4.83], [8.818, 3.714, 0.971]], "Sn": [[2.718, 4.481, 2.228], [8.046, 7.896, 2.606], [4.766, 10.012, 6.037], [6.558, 6.65, 5.75], [3.461, 2.336, 6.607], [2.301, 2.66, 9.555], [6.808, 7.63, 10.63]], "Zn": [[7.25, 9.426, 7.62], [1.852, 9.864, 9.552], [4.856, 10.558, 9.227], [7.308, 4.723, 0.575], [1.706, 6.031, 9.483], [0.35, 0.972, 6.978], [6.918, 3.229, 5.631], [0.907, 7.116, 1.335], [6.46, 1.234, 3.942], [3.592, 1.592, 3.677], [10.179, 3.385, 8.234], [7.829, 1.31, 7.189], [10.666, 7.523, 4.317], [7.017, 5.108, 8.11], [4.632, 7.703, 8.234], [7.309, 10.723, 0.204], [10.035, 5.941, 6.398], [0.53, 1.952, 3.511], [3.412, 5.439, 7.302], [5.41, 2.445, 1.239], [5.915, 2.513, 9.06], [10.451, 1.316, 10.71], [10.541, 4.403, 0.56], [1.788, 10.243, 4.605], [5.302, 6.248, 2.796], [2.089, 8.459, 6.893], [0.072, 10.053, 2.217], [5.184, 9.792, 2.517], [3.663, 7.892, 0.544], [9.084, 10.697, 4.868], [4.233, 5.005, 10.417], [2.848, 0.305, 1.161], [4.541, 4.283, 4.48]]}}, "structure_relaxed_by_dft": {"cubic_cell_side_angstrom": 10.691, "positions_angstrom": {"Al": [[2.921, 7.626, 3.624], [8.804, 2.437, 2.243], [10.225, 4.92, 3.5], [9.674, 9.059, 10.389], [10.117, 8.941, 7.326], [9.462, 6.403, 9.231]], "O": [[0.848, 9.867, 7.84], [9.529, 1.702, 7.878], [0.015, 6.195, 10.482], [6.698, 9.156, 1.475], [7.88, 1.54, 5.145], [6.544, 7.473, 3.928], [2.617, 7.032, 8.106], [0.333, 5.48, 4.912], [5.866, 1.062, 10.322], [6.99, 3.24, 7.561], [9.305, 6.425, 3.14], [5.35, 5.945, 7.34], [4.454, 0.881, 2.096], [7.231, 1.644, 2.186], [3.281, 4.195, 5.926], [0.723, 4.944, 2.155], [1.679, 0.879, 10.301], [0.35, 3.106, 9.962], [8.14, 6.321, 6.82], [9.593, 3.3, 3.567], [10.118, 1.265, 1.919], [0.572, 9.027, 0.436], [5.791, 3.883, 10.358], [3.02, 8.659, 5.099], [4.942, 6.893, 10.088], [3.124, 3.162, 0.602], [1.297, 7.919, 3.012], [5.856, 8.349, 6.503], [9.314, 9.248, 3.392], [8.797, 9.812, 6.621], [3.154, 0.632, 5.554], [3.496, 9.57, 10.532], [4.13, 8.085, 2.423], [2.858, 4.525, 8.961], [8.716, 7.918, 0.618], [4.034, 1.993, 8.445], [1.824, 0.133, 2.803], [4.765, 4.201, 2.39], [6.062, 0.334, 7.284], [6.422, 8.963, 9.212], [9.605, 8.142, 8.828], [10.279, 5.274, 8.144], [0.229, 0.587, 5.035], [9.001, 10.655, 10.371], [7.787, 6.002, 9.642], [5.607, 10.233, 4.292], [5.019, 2.365, 5.028], [6.788, 6.367, 1.527], [3.766, 9.501, 7.755], [1.598, 2.377, 7.511], [2.249, 2.945, 3.474], [0.19, 7.888, 6.18], [2.68, 6.062, 0.715], [3.362, 5.92, 3.668], [6.371, 4.878, 4.774], [8.747, 3.627, 0.944]], "Sn": [[2.711, 4.461, 2.191], [8.014, 7.858, 2.604], [4.733, 9.993, 6.03], [6.522, 6.619, 5.736], [3.436, 2.358, 6.555], [2.309, 2.634, 9.496], [6.758, 7.626, 10.605]], "Zn": [[7.223, 9.368, 7.554], [1.868, 9.78, 9.489], [4.895, 10.449, 9.239], [7.255, 4.691, 0.589], [1.624, 5.97, 9.404], [0.366, 0.962, 6.956], [6.892, 3.224, 5.59], [0.852, 7.081, 1.329], [6.404, 1.225, 3.885], [3.539, 1.518, 3.649], [10.193, 3.397, 8.163], [7.831, 1.299, 7.14], [10.615, 7.494, 4.301], [6.953, 5.068, 8.133], [4.67, 7.714, 8.251], [7.309, 0.275, 0.644], [9.986, 5.921, 6.358], [0.563, 1.953, 3.514], [3.397, 5.45, 7.273], [5.164, 2.473, 1.092], [5.932, 2.434, 8.967], [10.381, 1.32, 10.578], [10.454, 4.379, 0.563], [1.762, 10.154, 4.619], [5.289, 6.229, 2.783], [2.096, 8.419, 6.888], [0.13, 10.019, 2.197], [5.122, 9.729, 2.499], [3.601, 7.807, 0.56], [9.037, 10.661, 4.802], [4.24, 5.016, 10.306], [2.832, 0.287, 1.135], [4.52, 4.256, 4.426]]}}, "run_times": ["r²SCAN response to a field in our DFT code, 4 runs (98 to 102 atoms): 26 to 33 s each on one H100."]}